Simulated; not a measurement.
{"formula": "Cs2PdNp3O12", "space_group": "R-3m", "property": "magnetic ordering temperature, exchange couplings and magnons", "method": {"name": "r²SCAN+U (U = 1 eV on Np) fit to collinear orders' energies, with a classical Monte Carlo", "program": "The DFT code and UppASD 6.0.2", "known_error": "Our tests had too few crystals with such spins to give its error."}, "notes": ["These values belong to the calculated collinear order, which may well not be the real one, and another order would have others.", "The couplings are from the energies of collinear orders, with the relaxed crystal held. 14 runs were made, in cells of up to 36 atoms. The k-meshes have 18 to 27 points.", "The Curie–Weiss temperature is much rougher than an ordering temperature, and can have the wrong sign where couplings compete.", "With the same couplings, quantum spins S would have mean-field and Curie–Weiss temperatures (S + 1)/S times as large as these classical ones.", "With a U the couplings and magnons may still be too strong. Classical spins order too low, which can hide that in the temperature.", "The remaining notes are on the crystal's structure and ground state.", "The ground state's moments on neptunium are the spins alone, without the orbital moments that spin–orbit coupling brings. The real moments on neptunium, and their order, may be quite different, or they may vanish.", "With spin–orbit coupling a gap in r²SCAN+U is usually too narrow, so it needn't be nearer the real one than the gap without.", "r²SCAN+U can choose the wrong magnetic order, or give one to a crystal that really has none."], "caution": "Some of these results are doubtful; see the notes after them.", "structure": {"cell": {"a": 7.809, "c": 17.807}, "sites": [["Cs", "6c", 0, 0, 0.3719], ["Pd", "3a", 0, 0, 0], ["Np", "9d", 0.5, 0, 0.5], ["O", "18h", 0.1271, 0.8729, 0.1947], ["O", "18h", 0.1222, 0.8778, 0.9391]], "relaxed_in": "r²SCAN+U (U = 1 eV on Np)", "starting_structure": "a calculated one from the Alexandria database"}, "values": {"curie_temperature_K": null}, "ground_state": {"method": "r²SCAN+U", "program": "dft", "energy_above_hull_meV_per_atom": 0, "magnetic_order": "ferrimagnetic", "kind_of_order_is_decided_in_this_method": false}, "notes_on_the_results": {"notes": ["Because of the f moments of Np, none of the figures below is given as a value.", "They are fitted to E = −Σ J e·e over pairs of unit vectors, so a positive J favours parallel spins. There are 7 couplings, out to 7.8 Å, which take in those of longer bonds. Of the couplings, 2 are too small to tell from none, and taken as none. The fit misses the energies by 0.00 meV per spin, where those energies span 7.5 meV per spin. The spins are Np 1.0 μB, by the orders' net moments. Spin–orbit coupling is left out, and the functional describes the f moments of Np badly, so what follows may be far from the truth.", "The chief couplings in meV, each with the first atom's number of such neighbours and how their spins lie: Np–Np −2.77 (4 at 3.90 Å, 67% opposed), +0.05 (4 at 6.35 Å, 67% opposed), −0.01 (4 at 6.76 Å, 67% opposed), +0.01 (2 at 7.45 Å, parallel), +0.06 (4 at 7.81 Å, parallel).", "All of one atom's couplings add up to: Np +3.90 meV. In such a sum each counts as positive where it favours this order. In the model, parallel spins lie 7.3 meV per spin above this order, with the structure held.", "Cooled in UppASD, the model ends in a spiral or canted state, 0.98 meV per spin below this order. That gain is 33.4% of the cooled state's energy. In that state the Np–Np pairs at 3.90 Å that are parallel in this order have a mean cosine of −0.50, and the Np–Np pairs at 3.90 Å that are opposed in this order have a mean cosine of −0.50.", "In a classical Monte Carlo (UppASD) the cooled state orders at 2.9 K, against 23 K in mean field. That state isn't the collinear order that was calculated. In one direction its order has next to no stiffness, since its layers or chains are hardly coupled or since couplings cancel, and a lone layer or chain of such spins never quite orders. So the Monte Carlo's figure is only an estimate: the temperature at which the order spreads across the finite sample that was simulated, or across one of its layers. Whether and where the real crystal orders would depend on its anisotropy and on quantum fluctuations, which are left out. The Curie–Weiss temperature is −41 K for these classical spins. In a ferrimagnet the Curie–Weiss temperature describes only the susceptibility far above the transition, and says little about the transition itself.", "The remaining notes are on the crystal's structure and ground state.", "The magnetic order is undecided, since the lowest states are too close to rank with confidence.", "The gap depends on the order: in r²SCAN+U and on the same k-points, another state, with opposed spins and no net moment, has a gap that is 0.15 eV wider."]}, "run_times": {"this_property": ["r²SCAN+U single point, 2 runs (18 atoms, 3×3×3 k-mesh, spin-polarised): 58 s to 2.1 min each on 4 vCPUs (Intel Xeon).", "r²SCAN+U single point, 12 runs (36 atoms, spin-polarised): from 19 s (25 k-points) to 2.0 min (18 k-points) on 16 vCPUs, summing to 17 min.", "UppASD, classical Heisenberg Monte Carlo temperature scan with the model's ground state (3 spins and 27 couplings per cell, supercells of some thousands of spins): 36 s on 16 vCPUs (AMD EPYC).", "Together these used 4.8 vCPU-hours."]}}